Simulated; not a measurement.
{"formula": "Fr3AuPo", "space_group": "P6_3/m", "property": "Mössbauer parameters", "of": {"nucleus": "197Au"}, "method": {"name": "r²SCAN+rVV10", "program": "dft", "known_error": "Those of linear gold(I) were 11 to 38% too small, and those of square-planar gold(III) up to 1.9 mm/s off, most of all where the measured one is near zero."}, "notes": ["Spin–orbit coupling is left out, which can move the gradients at and beside Au and Po. In our tests it moved some heavy elements' by next to nothing, and Bi's in Bi₂Se₃ by over half.", "The line was fitted to shifts from −1.47 to +2.45 mm/s, so one outside that range may be further off.", "The remaining notes are on the crystal's structure and ground state.", "Nearly all the compounds of Fr and Po from which the hull is built are copies of like elements' compounds, so a missing competing phase is likelier than usual."], "caution": "The crystal's structure or ground state is in some doubt; see the notes after the results.", "structure": {"cell": {"a": 10.271, "c": 5.443}, "sites": [["Fr", "6h", 0.3704, 0.0753, 0.25], ["Au", "2a", 0, 0, 0.25], ["Po", "2c", "1/3", "2/3", 0.25]], "relaxed_in": "r²SCAN+rVV10", "starting_structure": "a guess, made by putting other elements into another crystal's structure, with its cell estimated from like compounds, by learned potentials and a fit to DFT's volumes"}, "values": {"sites": {"Au": {"isomer_shift_mm_per_s": null, "quadrupole_splitting_mm_per_s": -5.2, "Vzz_1e21_V_per_m2": -49.1, "asymmetry": 0, "Vzz_axis": "along c (towards a neighbouring Au)"}}}, "ground_state": {"method": "r²SCAN+rVV10", "program": "dft", "energy_above_hull_meV_per_atom": 15, "magnetic_order": "none"}, "notes_on_the_results": {"notes": ["The parameters are for atoms at rest. Velocities are for the γ ray of 77.3 keV. The splitting has the sign of eQVzz, for the ground level's tabulated quadrupole moment Q of +547 mb (Stone, IAEA, INDC(NDS)-0833, 2021).", "At Au the isomer shift comes out as +5.77 mm/s.", "At Au, a coarser mesh of k-points changes the quadrupole splitting by 0.33 mm/s.", "By Löwdin's projections in the DFT code, Au's d orbitals hold 9.86 electrons, and dxy + dx²−y² − (dxz + dyz)/2 − dz² is +0.08, with z along the axis of Vzz. These counts move charge from anions to cations, so they compare only between sites with like neighbours, and to about 0.03 electron. A positive imbalance makes Vzz more positive, but uneven p orbitals, which aren't counted, often outweigh it.", "The isomer shift is against a source in Pt, from the density at the nucleus by a straight line that is fitted to the measured shifts of 12 sites. It misses those by nearly a fifth of their range, so the shift isn't given as a value.", "The remaining notes are on the crystal's structure and ground state.", "The crystal's relaxation began in space group P2_1/m with 10 atoms in the primitive cell, and ended within 0.03 Å of the higher symmetry of space group P6_3/m.", "The ground state's bands, in r²SCAN+rVV10, touch or overlap only slightly, and that functional can close a real gap."]}, "run_times": {"this_property": ["r²SCAN+rVV10 single point with electric field gradients (10 atoms, 792 k-points): 76 s on 16 vCPUs (Intel Xeon).", "r²SCAN+rVV10 single point with electric field gradients on a coarser k-mesh as a check (10 atoms, 384 k-points): 47 s on 16 vCPUs (Intel Xeon).", "r²SCAN+rVV10 single point (10 atoms, 180 k-points): 74 s on 16 vCPUs (Intel Xeon).", "Together these used 53 vCPU-minutes."]}}